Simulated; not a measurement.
{"material": "amorphous SiO₂/largely crystalline HfO₂ with an oxide layer of 50% Al and 50% Ga", "family": "dipole layers between amorphous silica and largely crystalline hafnia", "design": {"dopant": "Ga", "codopant": "Al", "share": 50}, "added_cations_1e14_per_cm2": {"Al": 3.63, "Ga": 3.63}, "method": "Learned potentials made this structure. NEP89 quenched the two films, and PET-MAD relaxed them, and then, with every mass set to 25 u, melted the middle of the stack at 5000 K, held it at 3200 K for 4.5 ps, cooled it to 1400 K in 9 ps and then to 100 K, and relaxed it. r²SCAN at 500 eV (PAW, Γ point, dipole correction) then relaxed it for up to 12 steps, towards 0.12 eV/Å. Atoms tagged 0 stayed where the potentials put them, and those tagged 2 moved as one body. The undoped stacks' and crystalline oxides' values were calculated beforehand in the DFT code, with the same PAW files. A threshold shift is the vacuum step of a blank, which is the same stack with a layer of HfO₂, less this stack's.", "check_against_measurements": "This method missed its check: for six elements, differences between mean shifts were 0.32 V off, where 0.25 was allowed and predicting no change gives 0.44. That supports a large change's direction, and not its size. The other quantities are unchecked. Measured with Al alone, in other stacks: +40 mV for each 10¹⁴/cm² (Suarez-Segovia et al., IEEE Electron Device Letters), and +0.12 V for 0.56 nm of its oxide (Zheng et al., IEEE Transactions on Electron Devices, 2022). No measured shift was compared for Ga.", "limits": "There is no silicon channel, gate metal or fixed charge, and the layer was put at the interface by hand. The potentials have no explicit long-range electrostatics. PET-MAD's energies favour large dipoles more than r²SCAN's do, so it probably exaggerates differences between layers. The slab's free faces can set its gap. The melt's height is fixed by an assumed volume for each oxide, which the added thickness mostly repeats.", "note": "This is one small glass. Its step scatters from glass to glass by 0.6 to 1.2 V, depending on the layer, so only the mean of many is a prediction. A state's shares are as the DFT code divides it among the atoms, and another division would give other shares.", "zero_of_the_shifts": "The blank only adds HfO₂ to HfO₂, which should shift nothing, yet its vacuum step lies 0.26 ± 0.05 V from that of the stack with no layer, for an unknown cause. So the zero of these shifts is unsure by about that much, and those from the blank were mostly more negative than the measured ones.", "threshold_shift_of_all_cells_V": {"mean": 0.173, "standard_error": 0.076, "cells": 128, "mean_from_the_stack_with_no_layer": 0.437}, "r2SCAN": {"vacuum_step_hafnia_less_silica_eV": -2.883, "slab_gap_eV": 3.301, "highest_filled_state_shares": {"O": 0.96, "Si": 0.03, "Hf": 0.01, "Ga": 0.0, "Al": 0.0}, "lowest_empty_state_shares": {"O": 0.41, "Si": 0.0, "Hf": 0.52, "Ga": 0.07, "Al": 0.0}, "threshold_shift_V": 1.092, "largest_force_left_eV_per_angstrom": 0.067, "dopants": {"Al": {"effective_coordination_number": 3.97, "oxygen_bond_angstrom": 1.772, "share_of_its_oxygens_on_Si": 0.21, "share_of_its_oxygens_on_Hf": 0.79}, "Ga": {"effective_coordination_number": 3.89, "oxygen_bond_angstrom": 1.85, "share_of_its_oxygens_on_Si": 0.2, "share_of_its_oxygens_on_Hf": 0.87}}, "Si_O_Si_bridges": 44, "oxygens_on_one_Si": 9, "O_O_bonds": 0}, "structure_from_the_learned_potentials": {"cell_angstrom": [10.5, 10.5, 29.0], "elements": "O O Si O Si O Si O O O O Si O Si O O Si O O O O O O Si O O O O Si O O O Si Si Si O O Si O O Si O Si O O Si Si O O Si O Si Si O Si Si O O O O O O O O O O O Si O O Si Si Hf O O Hf O Hf Hf O O O O O O Hf O Hf O O O O O Hf Hf O Hf Hf O O Hf Hf O O Hf Hf Hf O O Hf O Hf O O O O O O Hf Hf O O O Hf O Hf O O O O O O O O O O O O Hf O O O Hf Hf O Ga O Al O O Al Ga O O O O O O Al Ga O Ga Al O", "tags": "11100011000100101010111111001111011110100100110001010000101110011011010122222211221222221121222212211121121121211122221212121121112111112112112111111111111111111111", "positions_angstrom": [[7.054, 3.779, 10.933], [4.774, 4.441, 9.924], [0.942, 5.99, 10.836], [10.055, 2.446, 9.228], [4.059, 4.326, 6.278], [10.076, 6.903, 8.069], [5.638, 5.276, 14.627], [7.617, 0.654, 12.669], [9.13, 8.247, 6.191], [6.52, 6.773, 8.032], [8.006, 0.011, 6.123], [4.475, 8.948, 10.858], [5.602, 4.932, 6.212], [1.937, 6.441, 5.97], [2.556, 5.511, 10.4], [5.473, 0.71, 6.86], [7.516, 4.681, 12.237], [7.048, 4.171, 8.264], [7.434, 6.291, 11.873], [9.766, 10.467, 7.976], [8.887, 0.366, 10.412], [5.811, 8.168, 10.35], [4.246, 10.006, 9.622], [4.097, 1.142, 9.516], [5.45, 2.091, 9.345], [1.128, 7.415, 10.012], [3.003, 5.303, 5.432], [2.064, 6.485, 7.595], [8.837, 10.383, 11.954], [6.159, 9.954, 14.592], [2.139, 3.243, 9.459], [4.171, 5.287, 13.952], [3.913, 1.186, 6.704], [8.485, 7.404, 11.323], [6.133, 3.589, 9.582], [4.415, 9.885, 12.179], [2.769, 3.449, 17.469], [9.46, 9.825, 6.486], [6.567, 4.52, 13.547], [7.665, 1.368, 8.317], [1.809, 9.397, 6.227], [8.229, 7.686, 9.765], [6.841, 5.403, 7.209], [6.835, 9.361, 8.236], [8.471, 8.802, 12.12], [0.67, 3.158, 10.159], [6.793, 7.977, 9.091], [0.389, 10.054, 5.702], [3.007, 0.001, 5.994], [3.828, 0.884, 12.432], [3.948, 2.685, 5.985], [3.233, 4.459, 9.362], [1.074, 7.456, 8.43], [0.328, 6.162, 5.665], [9.141, 1.09, 8.992], [9.542, 6.713, 6.543], [9.941, 6.727, 11.585], [3.537, 4.511, 7.758], [3.538, 1.567, 10.976], [5.116, 1.531, 13.173], [0.141, 4.691, 10.276], [3.166, 1.264, 8.15], [1.465, 8.93, 7.79], [0.068, 2.155, 14.102], [3.562, 7.729, 11.349], [2.218, 7.992, 5.465], [10.334, 0.122, 12.544], [6.493, 0.874, 13.824], [8.254, 5.712, 6.429], [0.781, 2.403, 11.574], [6.946, 0.243, 7.366], [0.776, 1.423, 12.878], [9.872, 8.865, 23.131], [2.869, 2.368, 21.562], [8.118, 4.772, 23.558], [8.121, 0.957, 22.043], [9.867, 2.37, 21.559], [4.62, 0.957, 22.046], [5.005, 5.233, 18.051], [0.883, 9.23, 16.028], [2.869, 7.615, 21.546], [1.12, 10.009, 23.563], [10.006, 9.342, 18.281], [8.124, 10.014, 23.564], [9.871, 5.088, 21.743], [6.371, 8.866, 23.135], [6.369, 10.342, 21.754], [1.122, 6.203, 22.026], [9.015, 4.345, 12.736], [6.843, 4.29, 18.635], [4.617, 10.013, 23.568], [0.991, 6.739, 19.808], [9.876, 7.616, 21.543], [2.871, 3.621, 23.144], [6.37, 3.624, 23.139], [8.118, 2.328, 23.515], [3.016, 2.452, 19.387], [9.869, 3.622, 23.141], [9.872, 10.342, 21.747], [6.031, 9.69, 17.845], [3.137, 6.548, 12.856], [9.887, 7.836, 16.175], [4.622, 2.326, 23.519], [4.752, 6.39, 19.908], [6.219, 8.007, 19.429], [1.121, 0.956, 22.041], [8.071, 0.038, 17.976], [3.133, 6.002, 18.002], [1.12, 7.567, 23.502], [9.643, 7.792, 19.477], [1.121, 4.766, 23.559], [1.204, 4.876, 17.712], [4.61, 3.676, 19.319], [7.954, 9.032, 19.521], [6.37, 5.089, 21.738], [8.123, 7.573, 23.497], [6.366, 2.368, 21.559], [2.872, 5.086, 21.745], [2.891, 7.445, 19.421], [8.121, 6.206, 22.024], [6.131, 6.917, 17.746], [4.622, 4.77, 23.56], [8.072, 6.464, 19.952], [2.87, 8.864, 23.134], [4.036, 8.775, 16.553], [6.104, 8.555, 15.944], [1.116, 2.323, 23.516], [4.418, 8.892, 19.573], [9.66, 1.123, 17.074], [8.016, 1.229, 19.8], [6.372, 7.619, 21.545], [9.646, 6.822, 14.58], [1.024, 1.257, 19.637], [2.67, 7.726, 14.24], [8.113, 8.946, 16.445], [1.538, 3.864, 19.639], [4.624, 7.572, 23.497], [6.039, 6.81, 14.979], [6.334, 2.415, 19.436], [2.87, 10.34, 21.75], [1.168, 6.735, 16.66], [4.713, 1.238, 19.946], [4.621, 6.205, 22.024], [1.022, 0.051, 17.646], [2.243, 9.038, 18.405], [10.466, 2.833, 19.803], [6.75, 1.762, 17.571], [6.085, 2.524, 16.068], [7.142, 1.933, 14.854], [2.361, 0.977, 13.164], [3.054, 2.014, 16.483], [8.358, 5.225, 18.568], [9.749, 4.094, 18.739], [0.291, 3.879, 16.337], [9.326, 6.619, 17.779], [4.539, 1.887, 15.778], [5.685, 4.389, 16.086], [3.164, 0.857, 17.933], [4.137, 9.822, 18.064], [10.04, 5.732, 13.233], [1.32, 5.719, 12.506], [2.385, 8.05, 15.978], [10.486, 2.236, 15.813], [1.5, 1.366, 16.15]]}, "structure_after_r2SCAN": {"cell_angstrom": [10.5, 10.5, 29.0], "elements": "O O Si O Si O Si O O O O Si O Si O O Si O O O O O O Si O O O O Si O O O Si Si Si O O Si O O Si O Si O O Si Si O O Si O Si Si O Si Si O O O O O O O O O O O Si O O Si Si Hf O O Hf O Hf Hf O O O O O O Hf O Hf O O O O O Hf Hf O Hf Hf O O Hf Hf O O Hf Hf Hf O O Hf O Hf O O O O O O Hf Hf O O O Hf O Hf O O O O O O O O O O O O Hf O O O Hf Hf O Ga O Al O O Al Ga O O O O O O Al Ga O Ga Al O", "tags": "11100011000100101010111111001111011110100100110001010000101110011011010122222211221222221121222212211121121121211122221212121121112111112112112111111111111111111111", "positions_angstrom": [[7.072, 3.784, 10.919], [4.786, 4.456, 9.927], [0.947, 5.992, 10.829], [10.055, 2.446, 9.228], [4.059, 4.326, 6.278], [10.076, 6.903, 8.069], [5.707, 5.396, 14.554], [7.671, 0.703, 12.591], [9.13, 8.247, 6.191], [6.52, 6.773, 8.032], [8.006, 0.011, 6.123], [4.507, 8.983, 10.836], [5.602, 4.932, 6.212], [1.937, 6.441, 5.97], [2.579, 5.513, 10.433], [5.473, 0.71, 6.86], [7.55, 4.706, 12.19], [7.048, 4.171, 8.264], [7.457, 6.312, 11.834], [9.766, 10.467, 7.976], [8.951, 0.336, 10.396], [5.838, 8.177, 10.369], [4.297, 10.03, 9.601], [4.118, 1.156, 9.492], [5.458, 2.112, 9.328], [1.148, 7.412, 10.011], [3.003, 5.303, 5.432], [2.064, 6.485, 7.595], [8.893, 10.391, 11.935], [6.244, 10.078, 14.535], [2.146, 3.268, 9.439], [4.213, 5.382, 13.954], [3.913, 1.186, 6.704], [8.51, 7.431, 11.296], [6.141, 3.603, 9.57], [4.465, 9.922, 12.16], [2.931, 3.63, 17.345], [9.46, 9.825, 6.486], [6.587, 4.573, 13.496], [7.665, 1.368, 8.317], [1.809, 9.397, 6.227], [8.246, 7.715, 9.746], [6.841, 5.403, 7.209], [6.835, 9.361, 8.236], [8.507, 8.818, 12.118], [0.679, 3.165, 10.131], [6.793, 7.977, 9.091], [0.389, 10.054, 5.702], [3.007, 0.001, 5.994], [3.872, 0.922, 12.394], [3.948, 2.685, 5.985], [3.248, 4.473, 9.359], [1.074, 7.456, 8.43], [0.328, 6.162, 5.665], [9.141, 1.09, 8.992], [9.542, 6.713, 6.543], [9.956, 6.74, 11.564], [3.537, 4.511, 7.758], [3.546, 1.581, 10.944], [5.176, 1.603, 13.086], [0.15, 4.696, 10.27], [3.166, 1.264, 8.15], [1.465, 8.93, 7.79], [0.127, 2.235, 14.035], [3.562, 7.78, 11.294], [2.218, 7.992, 5.465], [10.378, 0.13, 12.566], [6.562, 0.979, 13.735], [8.254, 5.712, 6.429], [0.82, 2.392, 11.53], [6.946, 0.243, 7.366], [0.826, 1.445, 12.842], [10.059, 9.102, 22.999], [3.055, 2.605, 21.43], [8.304, 5.009, 23.426], [8.308, 1.195, 21.91], [10.053, 2.607, 21.427], [4.806, 1.195, 21.914], [5.192, 5.426, 17.936], [1.063, 9.421, 15.907], [3.056, 7.853, 21.414], [1.307, 10.247, 23.431], [10.184, 9.556, 18.18], [8.31, 10.251, 23.432], [10.057, 5.326, 21.611], [6.558, 9.104, 23.003], [6.556, 10.58, 21.621], [1.309, 6.441, 21.894], [9.032, 4.37, 12.733], [7.034, 4.499, 18.562], [4.804, 10.251, 23.436], [1.176, 6.945, 19.69], [10.062, 7.853, 21.411], [3.058, 3.858, 23.012], [6.556, 3.862, 23.007], [8.305, 2.565, 23.383], [3.192, 2.655, 19.246], [10.055, 3.86, 23.009], [10.058, 10.58, 21.615], [6.192, 9.869, 17.729], [3.162, 6.561, 12.762], [10.046, 8.021, 16.036], [4.808, 2.563, 23.387], [4.942, 6.6, 19.781], [6.398, 8.225, 19.304], [1.307, 1.194, 21.909], [8.242, 0.219, 17.849], [3.325, 6.191, 17.866], [1.307, 7.805, 23.369], [9.834, 7.998, 19.344], [1.307, 5.003, 23.427], [1.378, 5.063, 17.562], [4.786, 3.878, 19.189], [8.134, 9.234, 19.395], [6.557, 5.327, 21.606], [8.31, 7.811, 23.365], [6.552, 2.606, 21.427], [3.059, 5.324, 21.613], [3.071, 7.637, 19.278], [8.308, 6.444, 21.892], [6.347, 7.104, 17.634], [4.808, 5.008, 23.428], [8.262, 6.675, 19.825], [3.057, 9.102, 23.002], [4.196, 8.909, 16.459], [6.267, 8.673, 15.857], [1.303, 2.56, 23.384], [4.588, 9.09, 19.45], [9.824, 1.328, 16.993], [8.198, 1.451, 19.688], [6.559, 7.856, 21.413], [9.727, 6.896, 14.546], [1.212, 1.478, 19.531], [2.756, 7.812, 14.108], [8.28, 9.138, 16.336], [1.715, 4.084, 19.511], [4.811, 7.81, 23.365], [6.138, 6.924, 14.891], [6.517, 2.624, 19.306], [3.057, 10.578, 21.618], [1.326, 6.936, 16.568], [4.886, 1.457, 19.822], [4.808, 6.442, 21.892], [1.2, 0.23, 17.512], [2.41, 9.234, 18.301], [10.646, 3.052, 19.659], [6.917, 1.948, 17.455], [6.233, 2.68, 15.946], [7.251, 2.049, 14.73], [2.413, 1.018, 13.149], [3.214, 2.199, 16.358], [8.534, 5.445, 18.425], [9.934, 4.32, 18.592], [0.454, 4.087, 16.183], [9.484, 6.846, 17.651], [4.694, 2.044, 15.665], [5.822, 4.536, 16.025], [3.336, 1.04, 17.809], [4.299, 10.002, 17.936], [10.058, 5.759, 13.211], [1.33, 5.74, 12.51], [2.553, 8.215, 15.832], [10.62, 2.423, 15.726], [1.648, 1.586, 16.062]]}, "run_times": ["melt and quench of 2 cells with the learned potential PET-MAD, 64 runs (164 atoms): 2,013 to 5,082 s each on 4 vCPUs (AMD EPYC, Intel Xeon).", "r²SCAN relaxation, 128 runs (164 atoms): 107 to 628 s each on 16 vCPUs (AMD EPYC, Intel Xeon).", "HSE06 single point, 4 runs (164 atoms): 346 to 918 s each on 16 vCPUs (AMD EPYC, Intel Xeon)."]}